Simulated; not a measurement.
{"formula": "USn3", "space_group": "Pm-3m", "property": "relaxed structure and formation energy", "method": {"name": "r²SCAN", "program": "dft", "known_error": "On compounds of Pa to Cm in our tests, with or without rVV10, it missed over 50 measured formation enthalpies by 0.07 to 0.08 eV per atom and 147 volumes by 2.2% on average."}, "notes": ["A learned potential took the relaxation's first steps, and DFT finished it. No distortion of lower symmetry was looked for, except any that an order of spins or orbitals brings, so the crystal may be unstable against one.", "The values with spin–orbit coupling rest on a further run, with no atom moved and the spins started along c. All the others leave it out. With Pa to Cm we haven't tested the coupling's effect on the formation energy, which can differ much between functionals.", "The hull is built from a list of measured and predicted phases of these elements, in the same method. Most of those were relaxed by a learned potential and then loosely by DFT, which in a few left the potential's cell as it was.", "In our tests the cohesive energies of Th to Cm missed by up to 1 eV per atom.", "The states at the Fermi level are averaged over about 0.1 eV.", "The formation energy is relative to α-U and grey Sn.", "Our list of phases has no other structure of this formula, so none was compared.", "r²SCAN puts grey tin, the reference for Sn, about 0.1 eV per atom too far below white tin, the metal (against the real difference in Mehl et al., arXiv:2010.07168). So a metal's formation energy can be about 0.1 eV too high for each Sn atom, as our fit to measured intermetallics also finds, with a wide scatter. That changes its energy above the hull only where elemental Sn is a competing phase.", "A partly filled 5f shell has several states in r²SCAN, and a calculation can end in one that is up to 0.1 eV per atom above the lowest, with another gap and another ranking of the magnetic orders. In our tests, r²SCAN's volumes for metals with moments on uranium ran from 4% too small to 7% too large.", "The moments on uranium are the spins alone, without the orbital moment, which opposes the spin and is usually as large or larger. The real moments on uranium, and their order, may be quite different, and in many such metals they vanish.", "Uranium has no stable isotope, so this crystal is radioactive.", "DFT can miss strong correlation in the 5f bands of uranium, so the real states at the Fermi level may be quite different.", "r²SCAN can give a metal moments that are too large, or that the real one lacks, and can choose the wrong order."], "caution": "Some of these results are doubtful; see the notes after them.", "values": {"formation_energy_eV_per_atom": -0.253, "energy_above_hull_meV_per_atom": 0, "cohesive_energy_eV_per_atom": 4.06, "band_gap_eV": 0.0, "states_at_fermi_level_per_eV_per_atom": 0.75, "unenhanced_sommerfeld_coefficient_mJ_per_K2_per_mol_of_atoms": 1.76, "density_g_per_cm3": 9.67, "volume_Å3_per_atom": 25.5, "magnetic_order": "antiferromagnetic", "kind_of_order_is_decided_in_this_method": true, "net_moment_μB_per_formula_unit": 0.0, "formation_energy_with_spin_orbit_eV_per_atom": -0.247, "band_gap_with_spin_orbit_eV": 0.0, "states_at_fermi_level_with_spin_orbit_per_eV_per_atom": 0.76, "dimensions_of_bonding": 3, "is_polar": false, "nearest_neighbours_Å": {"U–Sn": 3.3}, "neighbours": {"U": "12 Sn at 3.30 Å [cuboctahedron]", "Sn": "4 U at 3.30 Å and 8 Sn at 3.30 Å [cuboctahedron]"}, "lowest_mixture_of_other_formulas": [{"formula": "U3Sn7", "space_group": "Cmmm", "share_of_atoms": 0.833, "formation_energy_eV_per_atom": -0.289, "structure_is_by_analogy": true}, {"formula": "Sn", "share_of_atoms": 0.167}], "energy_above_that_mixture_meV_per_atom": -12}, "measured": ["Measured at an unlisted temperature: a = 4.610 Å (Physik (Berlin) 171, 367, 1991; COD 1540808). The relaxed volume is 4.1% larger.", "Measurements find no magnetic order (quoted by Fujimori et al., arXiv:1709.06235, 2017).", "The measured Sommerfeld coefficient is 170 mJ/K² per mole of formula units (quoted by Kvashnina et al., arXiv:1706.02920, 2017).", "Measured: Sommerfeld coefficient 42.2 mJ/(K²·mol of atoms).", "Measured: Sommerfeld coefficient 42.8 mJ/(K²·mol of atoms) (low-temperature calorimetry).", "Measured: Sommerfeld coefficient 42.5 mJ/(K² mol of atoms).", "Measured: density 10 g/cm³ (X-ray diffraction).", "Measured: density 9.95 g/cm³ (L12).", "Measured: formation enthalpy -96.6 kJ/mol (298 K).", "Measured: volume 24.75 Å³/atom (diffraction).", "Measured: volume 24.49 Å³/atom (diffraction).", "Measured: volume 24.38 Å³/atom (diffraction)."], "structure": {"cell": {"a": 4.672}, "sites": [["U", "1a", 0, 0, 0], ["Sn", "3c", 0, 0.5, 0.5]], "relaxed_in": "r²SCAN", "before_relaxation": {"source": "a measured one from the Crystallography Open Database", "space_group": "Pm-3m", "cell": {"a": 4.61}, "sites": [["U", "1a", 0, 0, 0], ["Sn", "3c", 0, 0.5, 0.5]]}}, "notes_on_the_results": {"notes": ["The relaxed crystal is itself among the listed phases, one from the Materials Project, and the Materials Project or the COD lists a sample in its space group.", "In its magnetic order, a distortion strains the crystal by up to 0.2%, which is averaged out in the structure that is given."]}, "run_times": {"relaxation_and_ground_state": ["r²SCAN single point, 9 runs: from 4 s (4 atoms, 500 k-points, light settings) to 59 s (8 atoms, 250 k-points, spin-polarised, light settings) on 4 vCPUs, summing to 4.0 min.", "r²SCAN relaxation (4 atoms, 500 k-points, spin-polarised, 5 steps): 34 s on 4 vCPUs (AMD EPYC).", "r²SCAN relaxation, 3 runs (spin-polarised): from 23 s (4 atoms, 2,048 k-points, 2 steps) to 34 s (8 atoms, 432 k-points, 3 steps) on 16 vCPUs (AMD EPYC), summing to 88 s.", "r²SCAN single point with band energies (8 atoms, 432 k-points, bands at 121 k-points, spin-polarised): 26 s on 16 vCPUs (AMD EPYC).", "r²SCAN single point with density of states (8 atoms, 108 k-points, 864-point k-mesh for the density of states, spin-polarised): 13 s on 16 vCPUs (AMD EPYC).", "r²SCAN+SOC single point with density of states (8 atoms, 108 k-points, 864-point k-mesh for the density of states): 97 s on 16 vCPUs (AMD EPYC).", "Together these used 78 vCPU-minutes."]}}